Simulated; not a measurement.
{"formula": "CaMg2NpO6", "space_group": "R3", "property": "Bader charges", "method": {"name": "r²SCAN+U (U = 1 eV on Np), with Bader's analysis of the density", "program": "our DFT code", "known_error": "In our tests on over 100 crystals, our DFT code's and VASP's mean charges of an element differed by 0.01 e in the median, and by about 0.3 e at most, in perchlorates, where our DFT code's match a calculation with all the electrons."}, "notes": ["A Bader charge is not an oxidation state: in a salt it's usually smaller, and in an alloy it also counts how the atoms share the space.", "Our own script averages the atoms' charges, and gives any maximum of the density on a bond between two like atoms of a non-metal or metalloid to those atoms.", "The values leave out spin–orbit coupling.", "The remaining notes are on the crystal's structure and ground state.", "The ground state's moments on neptunium are the spins alone, without the orbital moments that spin–orbit coupling brings. The real moments on neptunium, and their order, may be quite different, or they may vanish.", "With spin–orbit coupling a gap in r²SCAN+U is usually too narrow, so it needn't be nearer the real one than the gap without.", "r²SCAN+U can choose the wrong magnetic order, or give one to a crystal that really has none."], "structure": {"cell": {"a": 5.429, "c": 14.565}, "sites": [["Ca", "3a", 0, 0, 0], ["Mg", "3a", 0, 0, 0.2095], ["Mg", "3a", 0, 0, 0.7221], ["Np", "3a", 0, 0, 0.515], ["O", "9b", -0.0024, 0.3171, 0.1157], ["O", "9b", 0.0679, 0.7055, 0.2741]], "relaxed_in": "r²SCAN+U (U = 1 eV on Np)", "starting_structure": "a calculated one from the Alexandria database"}, "values": {"mean_charges_e": {"Ca": 1.6, "Mg": 1.76, "Np": 2.8, "O": -1.32}, "mean_basin_volumes_Å3": {"Ca": 11.6, "Mg": 4.8, "Np": 14.2, "O": 14.7}}, "ground_state": {"method": "r²SCAN+U", "program": "our DFT code", "energy_above_hull_meV_per_atom": 63, "magnetic_order": "ferromagnetic"}, "run_times": {"this_property": ["Our DFT code, r²SCAN+U single point with Bader charges (10 atoms, 392 k-points, spin-polarised): 16 s on 16 vCPUs (Intel Xeon)."]}}